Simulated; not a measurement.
{"formula": "TiFe6Al", "space_group": "P4/mmm", "property": "relaxed structure and formation energy", "method": {"name": "r²SCAN", "program": "dft", "known_error": "On magnetic metals in our tests, it missed measured formation enthalpies by 0.08 eV per atom and volumes by 2% on average. Its competing phases and elements may have used any of our builds. Put on one zero, their energies agreed within 0.13 meV per atom in nine of ten, but about one magnetic run in fifty ended in another state."}, "notes": ["A learned potential took the relaxation's first steps, and DFT finished it. No distortion of lower symmetry was looked for, except any that an order of spins or orbitals brings, so the crystal may be unstable against one.", "The hull is built from a list of measured and predicted phases of these elements, in the same method. Most of those were relaxed by a learned potential and then loosely by DFT, which in a few left the potential's cell as it was.", "In our tests the cohesive energies of 22 transition metals missed by 0.4 eV per atom on average, and a compound carries its elements' errors in proportion.", "The states at the Fermi level are averaged over about 0.1 eV.", "A label such as Fe1 counts that element's sites, in the structure's order.", "The formation energy is relative to ω-Ti (lower in r²SCAN than its usual form), ferromagnetic bcc Fe and fcc Al.", "Our list of phases has no other structure of this formula, so none was compared.", "r²SCAN puts the magnetic metals Cr, Fe and Co too low in energy beside many of their compounds, so one that has been made can seem unstable, most of all where that element is among its competing phases. In our tests, the formation energies of CoSb, Co₂P, Zr₂Co, HfCo₂, FeGe, FeSi and Cr₃Si lay about 0.1 to 0.2 eV per atom above measured ones, but those of Pt's alloys with Cr or Fe (CrPt₃, FePt, FePt₃ and Fe₃Pt) lay about as far below.", "r²SCAN can give a metal moments that are too large, or that the real one lacks, and can choose the wrong order."], "caution": "Some of these results are doubtful; see the notes after them.", "values": {"formation_energy_eV_per_atom": -0.111, "energy_above_hull_meV_per_atom": 69, "cohesive_energy_eV_per_atom": 4.64, "band_gap_eV": 0.0, "states_at_fermi_level_per_eV_per_atom": 0.43, "unenhanced_sommerfeld_coefficient_mJ_per_K2_per_mol_of_atoms": 1.01, "density_g_per_cm3": 6.88, "volume_Å3_per_atom": 12.36, "magnetic_order": "ferrimagnetic", "kind_of_order_is_decided_in_this_method": true, "net_moment_μB_per_formula_unit": 13.07, "dimensions_of_bonding": 3, "is_polar": false, "nearest_neighbours_Å": {"Fe–Al": 2.51, "Fe–Fe": 2.51, "Ti–Fe": 2.51}, "neighbours": {"Ti": "12 Fe (4 at 2.51 and 8 at 2.70 Å) [cuboctahedron]", "Fe1": "4 Ti at 2.51 Å and 8 Fe at 2.70 Å [cuboctahedron]", "Fe2": "4 Al at 2.51 Å and 8 Fe at 2.60 Å [cuboctahedron]", "Fe3": "8 Fe (4 at 2.51, 2 at 2.60 and 2 at 2.70 Å), 2 Al at 2.60 Å and 2 Ti at 2.70 Å [cuboctahedron]", "Al": "12 Fe (4 at 2.51 and 8 at 2.60 Å) [cuboctahedron]"}, "shortest_distances_of_other_pairs_Å": {"Ti–Ti": 3.54, "Al–Al": 3.54, "Ti–Al": 3.94}, "lowest_mixture_of_other_formulas": [{"formula": "Fe5Al", "space_group": "C2/m", "share_of_atoms": 0.375, "formation_energy_eV_per_atom": -0.138, "structure_is_by_analogy": true}, {"formula": "TiFe2", "space_group": "Fd-3m", "share_of_atoms": 0.375, "formation_energy_eV_per_atom": -0.218, "structure_is_by_analogy": true}, {"formula": "Fe3Al", "space_group": "R-3m", "share_of_atoms": 0.25, "formation_energy_eV_per_atom": -0.188, "structure_is_from": "our own calculations"}], "energy_above_that_mixture_meV_per_atom": 69}, "structure": {"cell": {"a": 3.543, "c": 7.876}, "sites": [["Ti", "1a", 0, 0, 0], ["Fe", "1c", 0.5, 0.5, 0], ["Fe", "1d", 0.5, 0.5, 0.5], ["Fe", "4i", 0, 0.5, 0.2586], ["Al", "1b", 0, 0, 0.5]], "relaxed_in": "r²SCAN", "before_relaxation": {"source": "a guess, made by putting other elements into another crystal's structure, and relaxing or resizing it with learned potentials", "space_group": "P4/mmm", "cell": {"a": 3.559, "c": 7.871}, "sites": [["Ti", "1a", 0, 0, 0], ["Fe", "1c", 0.5, 0.5, 0], ["Fe", "1d", 0.5, 0.5, 0.5], ["Fe", "4i", 0, 0.5, 0.2566], ["Al", "1b", 0, 0, 0.5]]}}, "notes_on_the_results": {"notes": ["In a separate calculation of its elastic constants at 0 K, a strain lowered the structure's energy, so it came out mechanically unstable. These values are for it undistorted.", "The TiFe₂ in the mixture lies 7 meV per atom below a measured form, which is in space group P6_3/mmc (COD 1539904).", "The relaxed crystal is itself among the listed phases, one built by analogy with a form of TiNi₆Al."]}, "run_times": {"relaxation_and_ground_state": ["The learned potential PET-OMat, first guess at the structure, which DFT may not use (8 atoms): 9 s on 4 vCPUs (AMD EPYC).", "r²SCAN single point, 4 runs (8 atoms, spin-polarised): from 15 s (100 k-points) to 55 s (294 k-points, light settings) on 4 vCPUs, summing to 2.0 min.", "r²SCAN relaxation, 3 runs (spin-polarised): from 12 s (8 atoms, 384 k-points, 7 steps) to 73 s (16 atoms, 192 k-points, 16 steps) on 16 vCPUs (AMD EPYC), summing to 1.9 min.", "r²SCAN single point, 37 runs: from 7 s (8 atoms, 294 k-points, light settings) to 45 s (8 atoms, 294 k-points, spin-polarised, light settings) on 4 vCPUs, summing to 12 min.", "r²SCAN single point, 5 runs (16 atoms, spin-polarised): from 10 s (150 k-points, light settings) to 34 s (432 k-points) on 16 vCPUs (AMD EPYC), summing to 85 s.", "r²SCAN single point with band energies (8 atoms, 968 k-points, bands at 214 k-points, spin-polarised): 12 s on 16 vCPUs (AMD EPYC).", "Together these used 1.9 vCPU-hours."]}}